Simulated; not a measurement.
{"formula": "KSr2BiF8", "space_group": "I4/mmm", "property": "refractive index and optical absorption", "method": {"name": "r²SCAN by independent particles, moved to HSE06's gap, without excitons, local fields, phonons or spin–orbit coupling", "program": "dft", "known_error": "In our tests on 54 crystals with direct gaps over 1.2 eV, it missed the refractive index measured below the gap by 3% on average, while Abbe numbers were about a quarter too high, and absorption near the edge was often only half the measured."}, "notes": ["The onsets share the error of HSE06's gap. In our tests on 56 compounds of Tl, Pb or Bi, HSE06 without spin–orbit coupling missed the measured gap by 0.5 eV on average, and was usually too wide.", "Coordinates of k are in the reciprocal axes of the conventional cell.", "The remaining notes are on the crystal's structure and ground state.", "Without spin–orbit coupling, the gap in r²SCAN of a compound of Pb, Bi or Po can be far wider than the real one, as it is in PbTe and Bi₂Te₃.", "With spin–orbit coupling a gap in r²SCAN is usually too narrow, so it needn't be nearer the real one than the gap without."], "caution": "Some of these results are doubtful; see the notes after them.", "values": {"refractive_index_at_long_wavelengths": 1.56, "electronic_permittivity": 2.43, "refractive_index_at_589_nm": 1.57, "refractive_index_at_589_nm_by_polarisation": {"across c": 1.57, "along c": 1.58}, "birefringence_at_long_wavelengths": 0.006, "birefringence_at_589_nm": 0.006, "abbe_number": 57, "onset_of_direct_absorption_at_1_per_μm_eV": 7.14, "onset_above_band_gap_eV": 0.08, "onset_of_direct_absorption_at_10_per_μm_eV": 7.19, "direct_absorption_at_589_nm_per_μm": 0, "efficiency_of_an_ideal_solar_cell_0.5_μm_thick_by_direct_absorption_percent": 0.0}, "structure": {"cell": {"a": 5.855, "c": 11.368}, "sites": [["K", "2a", 0, 0, 0], ["Sr", "4d", 0, 0.5, 0.25], ["Bi", "2b", 0, 0, 0.5], ["F", "16m", 0.2312, 0.2312, 0.3746]], "relaxed_in": "r²SCAN", "starting_structure": "a calculated one, made by putting other elements into a structure from the Materials Project or the Crystallography Open Database and relaxing it with the learned potential PET-OMat"}, "ground_state": {"method": "r²SCAN", "program": "dft", "energy_above_hull_meV_per_atom": 9, "magnetic_order": "none"}, "notes_on_the_results": {"notes": ["Every transition is moved up by 0.99 eV, which makes the least direct gap 7.14 eV, as in HSE06. The band gap in HSE06 is 7.06 eV, and without phonons nothing is absorbed between the two.", "The transition across r²SCAN's least direct gap, at the zone-boundary point k = (0.5, 0.5, 0), is allowed: its Kane energy 2|p|²/m is 1.54 eV, as a mean over polarisations (2.3 across c and 0.00 along c).", "The polarisations' onsets lie close together: their spread, from where one reaches 1 per μm to where all do, is 0.04 eV.", "Up to 14 eV, the mean ε₂, smoothed by 0.1 eV, has peaks of 2.4 at 7.3 eV, 2.6 at 8.0 eV and 2.8 at 9.6 eV.", "Spin–orbit coupling, which is left out, narrows the least direct gap by 1.16 eV, and may move the onsets by as much."]}, "run_times": {"this_property": ["HSE06 single point with band energies (12 atoms, 32 k-points, bands at 3 k-points): 13 s on 16 vCPUs (Intel Xeon).", "r²SCAN single point with independent-particle optics (12 atoms, 5×5×5 k-mesh, 104 bands, k·p interpolation between the k-points): 27 s on 4 vCPUs (AMD EPYC).", "r²SCAN single point with independent-particle optics (12 atoms, 5×5×5 k-mesh, 1 k-point for the optics, 38 empty bands): 9 s on 4 vCPUs (AMD EPYC).", "Together these used 5.9 vCPU-minutes."]}}